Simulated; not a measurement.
{"formula": "SrCaMg2In2", "space_group": "P-3m1", "property": "relaxed structure and formation energy", "method": {"name": "r²SCAN", "program": "dft", "known_error": "On alloys and other crystals with few anions or none in our tests, it missed measured formation enthalpies by 0.05 eV per atom and volumes by 1.5% on average. Its competing phases and elements may have used any of our builds. Put on one zero, their energies agreed within 0.13 meV per atom in nine of ten, but about one magnetic run in fifty ended in another state."}, "notes": ["A learned potential took the relaxation's first steps, and DFT finished it. No distortion of lower symmetry was looked for, except any that an order of spins or orbitals brings, so the crystal may be unstable against one.", "The hull is built from a list of measured and predicted phases of these elements, in the same method. Most of those were relaxed by a learned potential and then loosely by DFT, which in a few left the potential's cell as it was.", "The states at the Fermi level are averaged over about 0.1 eV.", "The formation energy is relative to fcc Sr (ferromagnetic in r²SCAN, unlike the real metal; the moments lower that metal by about 8 meV per Sr atom), fcc Ca, hcp Mg and tetragonal In.", "Our list of phases has no other structure of this formula, so none was compared."], "structure": {"cell": {"a": 5.071, "c": 7.848}, "sites": [["Sr", "1a", 0, 0, 0], ["Ca", "1b", 0, 0, 0.5], ["Mg", "2d", "1/3", "2/3", 0.2961], ["In", "2d", "1/3", "2/3", 0.7206]], "relaxed_in": "r²SCAN", "before_relaxation": {"source": "a calculated one from the Alexandria database", "space_group": "P-3m1", "cell": {"a": 5.115, "c": 7.742}, "sites": [["Sr", "1a", 0, 0, 0], ["Ca", "1b", 0, 0, 0.5], ["Mg", "2d", "1/3", "2/3", 0.2864], ["In", "2d", "1/3", "2/3", 0.7246]]}}, "values": {"formation_energy_eV_per_atom": -0.406, "energy_above_hull_meV_per_atom": 17, "cohesive_energy_eV_per_atom": 2.42, "band_gap_eV": 0.0, "states_at_fermi_level_per_eV_per_atom": 0.42, "unenhanced_sommerfeld_coefficient_mJ_per_K2_per_mol_of_atoms": 1.0, "density_g_per_cm3": 3.86, "volume_Å3_per_atom": 29.13, "magnetic_order": "none", "dimensions_of_bonding": 3, "is_polar": false, "nearest_neighbours_Å": {"Mg–In": 2.93, "Ca–Mg": 3.34, "Sr–In": 3.66}, "neighbours": {"Sr": "6 In at 3.66 Å, 6 Mg at 3.74 Å and 2 Ca at 3.92 Å", "Ca": "6 Mg at 3.34 Å, 6 In at 3.40 Å and 2 Sr at 3.92 Å", "Mg": "4 In (3 at 2.93 and 1 at 3.33 Å), 3 Ca at 3.34 Å and 3 Sr at 3.74 Å", "In": "4 Mg (3 at 2.93 and 1 at 3.33 Å), 3 Ca at 3.40 Å and 3 Sr at 3.66 Å"}, "lowest_mixture_of_other_formulas": [{"formula": "CaMgIn", "space_group": "P-62m", "share_of_atoms": 0.5, "formation_energy_eV_per_atom": -0.419, "structure_is_from": "OQMD"}, {"formula": "SrMgIn", "space_group": "P4/nmm", "share_of_atoms": 0.5, "formation_energy_eV_per_atom": -0.428, "structure_is_by_analogy": true}], "energy_above_that_mixture_meV_per_atom": 17}, "notes_on_the_results": {"notes": ["No moments survive from a start with parallel spins."]}, "run_times": {"relaxation_and_ground_state": ["The learned potential PET-MAD, first guess at the structure, which DFT may not use (6 atoms): 13 s on 4 vCPUs (AMD EPYC).", "r²SCAN single point, 4 runs (6 atoms): from 8 s (75 k-points, spin-polarised) to 12 s (700 k-points) on 4 vCPUs (AMD EPYC), summing to 38 s.", "r²SCAN relaxation (6 atoms, 288 k-points, 4 steps): 14 s on 4 vCPUs (AMD EPYC).", "r²SCAN single point with band energies (6 atoms, 288 k-points, bands at 192 k-points): 10 s on 16 vCPUs (AMD EPYC).", "Together these used 7.0 vCPU-minutes."]}}